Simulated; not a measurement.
{"film": "Cu", "face": "Cu(111)", "precursor": "[Cu(Me-amd)]2", "co_reactants": ["CH3CH(CH3)OH"], "abbreviations": {"HMe-amd": "N,N'-dimethylacetamidine, C4H10N2", "Me-amd": "N,N'-dimethylacetamidinate, C4H9N2"}, "about": "A calculated cycle of thermal atomic layer deposition (ALD), in growth on one face of the film itself, so it says nothing of nucleation on another material. Its values are calculated, and use a measurement only where they say so. The precursor and the process may never have been tried, and volatility wasn't calculated. * marks an adsorbed species, (g) a gas and (s) a solid. Formulas show which atoms are joined, and no multiple bonds.", "caveat": "In rev-vdW-DF2's tests of this slab with Cl, CO and an adatom, a finer k-mesh than the energies' moved an energy of adsorption by up to 0.02 eV (1.4%), a wider cell (where the site was the same) by 0.03 eV (2.2%), and more held layers by 0.04 eV (3.0%), where the percentages are of those energies' mean size.", "series": ["Thermal ALD on Cu(111) with CH3CH(CH3)OH, in which the metal's precursor changes", "Thermal ALD on Cu(111) from [Cu(Me-amd)]2, in which the co-reactant changes", "Thermal ALD from [Cu(Me-amd)]2 and CH3CH(CH3)OH, in which the film or its face changes"], "conditions": "[Cu(Me-amd)]2 at 10 Pa for 2 s, then CH3CH(CH3)OH at 100 Pa for 10 s, each followed by 5 s in vacuum. Single Cu(Me-amd) units are in equilibrium with larger molecules, which are taken to land as such units with no barrier.", "method": {"slab": "The slab was cut from the crystal at rev-vdW-DF2's lattice (a = 3.608 Å), and is 6.2 Å thick, with its lowest 50% of atoms held.", "dft": "Plane-wave PAW DFT in our DFT code. Each adsorbed fragment and each step was calculated alone on a slab about 11 to 14 Å wide. Learned potentials proposed poses and paths, and rev-vdW-DF2 gave the structures and the adsorbates' harmonic vibrations. r²SCAN+rVV10, optB88-vdW and RPBE are single points on those. optB88-vdW is close kin to rev-vdW-DF2, so their agreement shows little. RPBE has no dispersion, and can leave a molecule unbound on those structures, which acts as a false barrier to its landing, so its kinetics means little for bulky precursors.", "network": "The steps were listed by rule: the loss of each ligand, the scissions of small fragments, chosen transfers of H and of ligands, and the ways to volatile products. A step outside that list may be faster. A metal complex or silane that any of our cycles doses is taken only in the pose in which it lands, even where a step makes it on the face. Some have a form that is lower by 0.2 to about 2 eV, so such a step can be far too slow. A larger ligand breaks down only by the one or two routes that a rough search with the learned potential PET-MAD found easiest, and takes H in one order. That choice matters: for one Ru precursor, adding other cycles' carbon fragments cut the growth 7 to 600 times, and the precursor's own deposition thousands of times.", "rates": "Harmonic transition-state theory, on the adsorbates' own modes less a saddle's lowest, with those under 50 cm⁻¹ raised to that, and ideal gases with their full entropy. There's no tunnelling, and equivalent paths count once. Diffusion and a molecule's landing in its adsorbed state are assumed to have no barrier. An atom joins or leaves a solid, with no barrier, as a bare adatom. On a flat face a lone one usually lies well above the solid, so the last ligand may leave more easily at a real step or island. A metal atom can also do so with one of the face's O, as at a kink, and in a further run with one halogen. Either can give etching, which may or may not be real. Where DFT's layers of a compound film's own elements, or of Al or Zn, gather into islands, atoms also pass straight between those and the solids, which can speed etching as well as growth, though a step's values are a lone adatom's. Other atoms first have to leave theirs.", "simulation": "Our own mean-field rate equations, with 15 sites a nm² and nothing fitted to measurements, ran from the clean face for up to 100 cycles. Residues can go on building up for thousands, so even a growth that isn't marked as still changing may later fall, or stop. By-products never return, one with a metal, Si or B but no C or H leaves no faster than its vapour pressure in that functional allows (where it isn't also a reactant, and the calculated solids and 100 Pa of O2 can make it up; RPBE's is often many powers of ten above the others', and can give false etching), and the face keeps its structure. In a cycle, residues stay on top and block the face, and a solid that their chemical potentials favour is only noted. The precursor was also run by itself, on the steps that all its cycles on this face share, and once more with its metal's carbides, nitrides, oxides and phosphides free to grow and one atomic layer of the film within reach. Any carbon of its own can also become graphite, with no barrier, in a third such run, and in no other. In those three its own O, and its N except on a nitride, are crowded as its other fragments are. No other solid has a surface of its own, so the model can miss the growth of an oxide that ends a real window. The cycles ended sooner only where they repeated exactly, or were very slow to integrate. Any others are marked as still changing if their deposit varied by over 5% plus 0.005 atoms a nm² in the last 30, unless they swing. A swing's mean can depend on the time steps. Bare foreign adatoms that are under 1e-20 a site name no solid, unless the face also holds islands of them, or bare carbon chains.", "crowding": "A fragment's binding weakens as in DFT's layers of it, or of one with the same two or more atoms other than H, and steeply beyond the densest, which a small cell can make too sharp for a large ligand. Any other, and NH3, is raised by the layer's spreading pressure times its van der Waals footprint, and if it's volatile by at most its binding. Any attraction in DFT's layers is left out, unless single atoms gather into islands. A gas with a calculated vapour pressure counts as volatile above 1e-4 Pa, a sharp switch that can itself start or stop the growth. Only this cycle's own layers lend their curves, so another cycle on this face may crowd the same fragment differently. A molecule that may lie on top of the layer takes almost no room, so one that evaporates slowly can pile up past a layer. A metal complex's saddle is raised as its reactants are, and any other by the mean of its two sides. There are no hydrogen bonds between unlike species, so NH3 and H2O are hindered too much. In 5678 of our rev-vdW-DF2 calculations of a fragment or a saddle in a layer of another, made after this rule was chosen, the mean rise was 0.52 eV, and 0.80 eV by this rule, whose mean error was 0.50 eV (77% of the rises' mean size). 40% of those layers were of O, CO, Cl or F, and 75% on pure metals. A full layer can jam, since a step's products need their whole size in it, which can give a false lack of growth. Growth can be very sensitive to those sizes: making one residue 7% smaller cut one cycle's a hundredfold, and giving fragments that differ only in H their own sizes, in place of one, moved some onsets by over 200 K, in several functionals alike. The model also assumes that H crowds only H, that bare metal atoms crowd only each other, that a co-reactant's own O, N, halogen, Si, B, Al or Zn species crowd only each other (but for O beside a halide or oxide precursor), and that all the rest crowd each other. In DFT's layers those groups do crowd each other. The assumption stands in for a real layer's defects and for reactions on top of it, so the groups' amounts can add up to more than a real face holds. One further run has a single group. Where a layer was calculated in two cells, and its lone fragment binds more strongly in the wider one than in the narrower, that gain is left out, as is any smaller repulsion."}, "checks_against_measurements": ["This model missed our pass mark against published processes (70% of each outcome right, and temperatures within 50 K, better than guessing their median and 75% in order). So did an earlier version, whose cases guided its changes. It ran at its own doses, on flat faces, and is fitted to no case, but wasn't built blind to any. Growth counted, self-limited or not, at any temperature that the paper tried, unless one foreign solid stayed favoured. The figures are rev-vdW-DF2's. Its new cases are too few for a pass. Of 6 processes that grew the metal, it grew it in 3, but all of those are just old cases with one more dose. In 6 that grew an oxide or a nitride, it grew no metal, but nothing else either. For 7 precursors, its temperatures of decomposition were a mean 219 K from the published ones (42% of the absolute temperature; +162 K with its sign), or 120 K (23%; +40 K) if their carbon can become graphite, against 85 K for guessing their median. Many of the published ones are only upper bounds, and one is disputed. On the old cases, which are no test of the changes, it grew the metal in 19 of the 24 that did (RPBE in 4, and rev-vdW-DF2 in 2 if every adsorbate crowds every other), and wrongly in 3 of the 11 that didn't. It was off by 78 K (16%; +58 K) in 18 lowest reported temperatures of growth, against 47 K for guessing, and by 267 K (50%; +255 K) in 8 of decomposition, or 126 K (24%; +37 K) with graphite, against 86 K. Temperatures outside 50 to 650 °C count as those ends, and without graphite 9 of the 15 precursors didn't decompose below 650 °C. Most of the processes that grew the metal burn the ligands of Ru, Rh or Ir, and none confirms the model's growth from a chloride, or of a silicide or an aluminide.", "The model also missed our pass mark on published processes for Co, Cu, Ni, Pt, W and four nitrides, with no silicide or aluminide among them. They were listed beforehand, but the model was then changed after runs on closely related cycles, and a few weren't calculated. In rev-vdW-DF2 it grew the metal in 13 of 15 that did (7 if every adsorbate crowds every other, and 4 in RPBE), though two of those were only a Cu precursor's own decomposition. The count stayed at 13 until more of nitrogen's steps were added, which made it 14, but that came after these results had been seen, so the gain is no test. It grew the metal in just 2 of 12 more that had been set aside as poorer tests. It grew a conducting nitride in 2 of 10 that did, and only from 450 °C. Of 28 that gave an oxide, another nitride or nothing, it wrongly grew the conductor in 11 (4 with that crowding), and nothing in 14. With O₂ or O₃ as the only co-reactant, all 12 processes of Co, Cu, Ni and W really gave oxides, but it gave the metal in 7. It was off by a mean 122 K (23% of the absolute temperature; +89 K with its sign) in 11 lowest reported temperatures of growth, most of all on the nitrides, against 79 K for guessing their median. In 11 temperatures of decomposition, many only bounds and none on Cu or Ni, it was off by 264 K (51%; +264 K), or 135 K (26%; +84 K) with graphite, against 66 K. Those figures count as 650 °C the 2 that didn't grow below that, and the 7 that didn't decompose (1 with graphite).", "Against the tabulated enthalpies of 26 whole reactions of 12 precursors (halides, carbonyls and RuO₄), for each molecule of precursor, the mean absolute error was 1.57 eV (47% of the mean size) in rev-vdW-DF2, 1.59 (47%) in r²SCAN+rVV10, 1.94 (57%) in optB88-vdW and 1.76 (52%) in RPBE. Every one was too far uphill in every method, so the methods' spread doesn't show this error. VASP repeated three of them in all but RPBE, and was a further 0.05 to 0.36 eV uphill (2% to 13% of the error). In rev-vdW-DF2, 93 differences between them of over 0.3 eV (5.1 on average) were 15% off, and 95% had the right sign. So rev-vdW-DF2 missed our pass mark (0.5 eV and 15%). For 3 that burn two precursors' ligands, the mean absolute error was 5.53 eV (8.9% of the mean size) in rev-vdW-DF2, 4.46 (7.1%) in r²SCAN+rVV10, 5.67 (9.1%) in optB88-vdW and 4.88 (7.8%) in RPBE. So rev-vdW-DF2 missed our pass mark (the same).", "Against 15 barriers of small molecules on Ru, Rh, Ir and NiAl, derived from measurements (three are those of functionals that match molecular beams, one of them RPBE), the mean absolute error was 0.41 eV (46% of the mean size) in rev-vdW-DF2, 0.50 (55%) in r²SCAN+rVV10, 0.35 (39%) in optB88-vdW and 0.16 (18%) in RPBE. On average rev-vdW-DF2 put the 7 from the gas 0.56 eV (77%) too low, the 5 splittings on the surface 0.29 eV (31%) too low and the 3 recombinations 0.28 eV (22%) too high. In rev-vdW-DF2, 29 differences between them of over 0.2 eV (0.87 on average) were 58% off, and 86% had the right sign. So rev-vdW-DF2 missed our pass mark (0.2 eV and 25%, with differences under 50% off and 85% right in sign). RPBE met it. Trends between faces are barely tested. No measured case had a halogen, a precursor or a large ligand, or was on Mo or a silicide.", "Against 9 binding energies of H, O and small molecules on Ru, Rh and Ir, derived from measurements, the mean absolute error was 0.33 eV (29% of the mean size) in rev-vdW-DF2, 0.49 (43%) in r²SCAN+rVV10, 0.33 (29%) in optB88-vdW and 0.29 (25%) in RPBE. In rev-vdW-DF2, all of them were too strong. RPBE's error is mostly that of NH₃ and two alkanes, which it binds too weakly or not at all. In rev-vdW-DF2, 7 differences between them of over 0.2 eV (0.61 on average) were 25% off, and 100% had the right sign. So rev-vdW-DF2 missed our pass mark (0.2 eV and 25%, with differences under 50% off and 85% right in sign). Trends between faces are barely tested. No measured case had a halogen, a precursor or a large ligand, or was on Mo or a compound."], "this_network": {"fragments": 82, "steps": {"with a saddle": 125, "with an estimated top": 1}, "layers": 17}, "how_steps_are_given": "Each functional's list is the reaction energy and the barrier (electronic, in eV), and log10 of the rate constant per second at 200, 300 and 400 °C. All are for the bare face, and count from reactants that lie apart, so crowding changes them. A rate is the constant times each reactant's coverage, and a landing's is for one site at its dose's pressure. The bonds and the prefactor are rev-vdW-DF2's, and the prefactor goes with the electronic barrier at 300 °C. The lists of fastest steps rank only scissions, chosen transfers and desorption, and not additions or most other reverse steps, which may be faster.", "cycle": {"simulation": "rev-vdW-DF2's at 125 °C", "outcome": "unlimited growth", "its last cycle's balance for each Cu atom, to two figures, without traces but with side reactions, which an endless supply of gas can make huge": "0.5 [Cu(Me-amd)]2(g) → Cu(s) + 0.5 HMe-amd(g) + 0.5 CH3NC(CH3)NCH2(g)", "route": "One closed route along that cycle's net flows, for one unit of Cu. Others run beside it, so its net reaction needn't be the balance. On balance this route takes up no CH3CH(CH3)OH.", "net": {"reaction": "1/2 [Cu(Me-amd)]2(g) → Cu(s) + 1/2 HMe-amd(g) + 1/2 CH3NC(CH3)NCH2(g)", "electronic energy, and free energy at 200, 300 and 400 °C with each gas at 1 bar, in eV": {"rev-vdW-DF2": [0.1, -0.41, -0.51, -0.61], "r²SCAN+rVV10": [0.01, -0.5, -0.6, -0.7], "optB88-vdW": [0.14, -0.37, -0.47, -0.57], "RPBE": [0.04, -0.48, -0.57, -0.67]}, "agreement": "The functionals agree on the sign at 300 °C, where they differ by up to 0.13 eV, or 24% of its mean size.", "by_other_methods": {"about": "Enthalpy at 298 K, partly from measurement. The gases and the solid's free atoms are in each method, in Gaussians, with rev-vdW-DF2's vibrations. The atoms condense by their elements' measured enthalpies of sublimation (CRC Handbook, 2000), and a compound forms from its elements in rev-vdW-DF2. It has no spin–orbit coupling, whose lowering of a heavy atom would put deposition further downhill. No rate or simulation uses it. Against the tabulated enthalpies of 12 reductions of gaseous halides and oxides by H₂, the mean absolute error was 0.46 eV (20% of the mean size) in ωB97M-V, 0.55 (23%) in ωB97M(2) and 0.35 (15%) in CCSD(T). So ωB97M-V missed our pass mark (0.5 eV and 15%). On the 26 reactions by which the slabs' methods were checked, the mean absolute error was 0.72 eV (21% of the mean size) in ωB97M-V, 0.85 (25%) in ωB97M(2) and 0.32 (9.4%) in CCSD(T). On the 3 that burn ligands, the mean absolute error was 1.68 eV (2.7% of the mean size) in ωB97M-V, 1.68 (2.7%) in ωB97M(2) and 0.32 (2.1%) in CCSD(T) (on the 1 that gave a value). No scored case had Rh or Ir.", "enthalpy_at_25_°C_eV": {"CCSD(T)": 0.49, "ωB97M-V": 0.08, "ωB97M(2)": 0.44}}}, "doses": [{"dose": "[Cu(Me-amd)]2", "sum": "1/2 [Cu(Me-amd)]2(g) → Cu(s) + 1/2 HMe-amd(g) + 1/2 CH3NC(CH3)NCH2(g)", "steps": [{"step": "[Cu(Me-amd)]2(g) → 2 Cu(Me-amd)*", "times": "1/2", "rev-vdW-DF2": [-1.47, 0.0, 3.7, 3.6, 3.6], "r²SCAN+rVV10": [-2.26, 0.0, 3.7, 3.6, 3.6], "optB88-vdW": [-1.63, 0.0, 3.7, 3.6, 3.6], "RPBE": [0.97, 0.97, -12.7, -10.7, -9.3]}, {"step": "Cu(Me-amd)* → Cu* + Me-amd*", "rev-vdW-DF2": [0.08, 0.15, 11.3, 11.5, 11.7], "r²SCAN+rVV10": [0.14, 0.2, 10.7, 11.0, 11.3], "optB88-vdW": [0.07, 0.13, 11.4, 11.6, 11.8], "RPBE": [-0.04, 0.13, 11.5, 11.7, 11.9], "bonds_at_the_saddle": "Cu–N 2.87 Å", "log10_prefactor": 12.8}, {"step": "Me-amd* → CH3NC(CH3)NCH2* + H*", "times": "1/2", "rev-vdW-DF2": [0.62, 1.21, 1.4, 3.4, 4.8], "r²SCAN+rVV10": [0.46, 1.18, 1.7, 3.6, 5.0], "optB88-vdW": [0.7, 1.29, 0.6, 2.7, 4.2], "RPBE": [0.85, 1.39, -0.5, 1.8, 3.4], "bonds_at_the_saddle": "C–H 1.85 Å", "log10_prefactor": 14.0}, {"step": "Me-amd* + H* → HMe-amd*", "times": "1/2", "rev-vdW-DF2": [-0.02, 0.79, 5.1, 6.5, 7.5], "r²SCAN+rVV10": [0.19, 0.92, 3.7, 5.3, 6.5], "optB88-vdW": [-0.05, 0.83, 4.6, 6.1, 7.2], "RPBE": [-0.26, 0.82, 4.7, 6.2, 7.3], "bonds_at_the_saddle": "N–H 1.51 Å", "log10_prefactor": 13.4}, {"step": "HMe-amd* → HMe-amd(g)", "times": "1/2", "rev-vdW-DF2": [1.0, 1.0, 7.5, 9.1, 10.3], "r²SCAN+rVV10": [1.24, 1.24, 4.8, 7.0, 8.4], "optB88-vdW": [1.09, 1.09, 6.5, 8.3, 9.6], "RPBE": [-0.1, 0.0, 13.0, 13.1, 13.1], "log10_prefactor": 17.9}, {"step": "CH3NC(CH3)NCH2* → CH3NC(CH3)NCH2(g)", "times": "1/2", "rev-vdW-DF2": [1.54, 1.54, 2.7, 5.4, 7.3], "r²SCAN+rVV10": [2.03, 2.03, -2.5, 1.1, 3.6], "optB88-vdW": [1.55, 1.55, 2.6, 5.3, 7.2], "RPBE": [0.09, 0.09, 13.0, 13.1, 13.1], "log10_prefactor": 19.0}, {"step": "Cu* → Cu(s)", "reaction_energy_eV": {"rev-vdW-DF2": -0.81, "r²SCAN+rVV10": -0.97, "optB88-vdW": -0.76, "RPBE": -0.7}}]}]}, "competing_reactions": {"fastest_steps_of_each_reactant_and_ligand": {"Cu(Me-amd)*": [{"step": "Cu(Me-amd)* → Cu* + Me-amd*", "values": "as above"}, {"step": "Cu(Me-amd)* + H* → Cu* + HMe-amd*", "note": "Its top is the highest of several saddles.", "rev-vdW-DF2": [0.05, 0.77, 6.0, 7.3, 8.3], "r²SCAN+rVV10": [0.33, 0.94, 4.1, 5.8, 7.0], "optB88-vdW": [0.02, 0.79, 5.6, 7.1, 8.1], "RPBE": [-0.3, 0.68, 6.8, 8.1, 8.9], "bonds_at_the_saddle": "Cu–N 1.99 Å, N–H 1.57 Å", "log10_prefactor": 14.1}, {"step": "Cu(Me-amd)* → Cu(CH3NC(CH3)NCH2)* + H*", "rev-vdW-DF2": [0.6, 1.01, 4.5, 6.0, 7.2], "r²SCAN+rVV10": [0.45, 1.03, 4.3, 5.9, 7.1], "optB88-vdW": [0.71, 1.06, 3.9, 5.6, 6.8], "RPBE": [0.49, 1.03, 4.2, 5.8, 7.0], "bonds_at_the_saddle": "C–H 1.79 Å", "log10_prefactor": 14.9}, {"step": "Cu(Me-amd)* → Cu(Me-amd)(g)", "rev-vdW-DF2": [3.0, 3.0, -11.6, -6.2, -2.5], "r²SCAN+rVV10": [3.62, 3.62, -18.2, -11.6, -7.1], "optB88-vdW": [3.09, 3.09, -12.6, -7.0, -3.2], "RPBE": [1.47, 1.47, 4.7, 7.2, 9.0], "log10_prefactor": 20.2}], "CH3CH(CH3)OH*": [{"step": "CH3CH(CH3)OH* → CH3CH(CH3)OH(g)", "rev-vdW-DF2": [0.54, 0.54, 11.0, 11.8, 12.4], "r²SCAN+rVV10": [0.72, 0.72, 9.0, 10.2, 11.0], "optB88-vdW": [0.62, 0.62, 10.1, 11.1, 11.8], "RPBE": [-0.18, 0.0, 13.0, 13.1, 13.1], "log10_prefactor": 16.6}, {"step": "CH3CH(CH3)OH* → CH3CH(CH3)O* + H*", "rev-vdW-DF2": [-0.13, 1.09, 3.1, 4.8, 6.0], "r²SCAN+rVV10": [-0.41, 1.03, 3.8, 5.4, 6.5], "optB88-vdW": [-0.12, 1.13, 2.7, 4.5, 5.7], "RPBE": [0.24, 1.33, 0.6, 2.7, 4.3], "bonds_at_the_saddle": "O–H 1.40 Å", "log10_prefactor": 14.4}, {"step": "CH3CH(CH3)OH* → CH3C(CH3)OH* + H*", "rev-vdW-DF2": [0.96, 1.33, 0.4, 2.6, 4.1], "r²SCAN+rVV10": [0.82, 1.33, 0.4, 2.6, 4.1], "optB88-vdW": [1.02, 1.39, -0.2, 2.1, 3.7], "RPBE": [1.34, 1.42, -0.5, 1.7, 3.3], "bonds_at_the_saddle": "C–H 2.60 Å", "log10_prefactor": 14.3}], "Me-amd*": [{"step": "Me-amd* → CH3NC(CH3)NCH2* + H*", "values": "as above"}]}, "the_precursor_alone": {"about": "One dose and purge of the precursor on the clean face at 400 °C, in rev-vdW-DF2's simulation.", "gases_given_off_less_taken_up_per_nm2": {"CH3NC(CH3)NCH2(g)": 120000, "[Cu(Me-amd)]2(g)": -120000, "HMe-amd(g)": 120000, "H2(g)": 2400, "CH3CHNCH3(g)": 78, "HCN(g)": 76, "CH3NCCH2(g)": 0.046}, "left_on_each_nm2": {"CN*": 2.0}, "one_of_its_routes": "[Cu(Me-amd)]2(g) → 2 Cu(s) + HMe-amd(g) + CH3NC(CH3)NCH2(g)", "steps": [{"step": "[Cu(Me-amd)]2(g) → 2 Cu(Me-amd)*", "values": "as above"}, {"step": "Cu(Me-amd)* → Cu* + Me-amd*", "times": "2", "values": "as above"}, {"step": "Me-amd* → CH3NC(CH3)NCH2* + H*", "values": "as above"}, {"step": "Me-amd* + H* → HMe-amd*", "values": "as above"}, {"step": "HMe-amd* → HMe-amd(g)", "values": "as above"}, {"step": "CH3NC(CH3)NCH2* → CH3NC(CH3)NCH2(g)", "values": "as above"}, {"step": "Cu* → Cu(s)", "times": "2", "values": "as above"}]}, "by_thermodynamics": {"about": "Each reactant's most favourable overall reaction by itself or with the film, whatever its rate, among the calculated solids and this network's gases, by rev-vdW-DF2's free energy at 300 °C.", "[Cu(Me-amd)]2": {"reaction": "[Cu(Me-amd)]2(g) → 2 Cu(s) + 7/2 C(s) + 2 N2(g) + 9/2 CH4(g)", "electronic energy, and free energy at 200, 300 and 400 °C with each gas at 1 bar, in eV": {"rev-vdW-DF2": [-3.66, -7.67, -8.4, -9.12], "r²SCAN+rVV10": [-4.01, -8.01, -8.75, -9.47], "optB88-vdW": [-3.77, -7.77, -8.5, -9.22], "RPBE": [-4.33, -8.33, -9.06, -9.79]}, "agreement": "The functionals agree on the sign at 300 °C, where they differ by up to 0.66 eV, or 8% of its mean size."}, "CH3CH(CH3)OH": {"reaction": "CH3CH(CH3)OH(g) → 1/2 C(s) + 1/2 CO2(g) + 2 CH4(g)", "electronic energy, and free energy at 200, 300 and 400 °C with each gas at 1 bar, in eV": {"rev-vdW-DF2": [-0.65, -1.7, -1.89, -2.07], "r²SCAN+rVV10": [-0.63, -1.68, -1.87, -2.05], "optB88-vdW": [-0.7, -1.75, -1.94, -2.12], "RPBE": [-0.94, -1.99, -2.18, -2.36]}, "agreement": "The functionals agree on the sign at 300 °C, where they differ by up to 0.31 eV, or 16% of its mean size."}}, "decomposition_in_the_gas": {"method": "Single points in Gaussian bases in our DFT code, on PBE0-D3(BJ) structures, for the single steps that a search with the learned potential OrbMol-v2 found likeliest. Saddles have transition-state theory's rates, and bonds that break without one a ceiling, from rejoining at every collision. The rates are for 10 Pa of the vapour in 100 Pa of N2, and are forward ones alone, so less is lost where the products rejoin. Surfaces, chains and routes of several steps aren't counted, and can be far faster. Against 5 measured rates of silanes' and aluminium alkyls' eliminations at high pressure, the rates were off by a mean factor of 18.1 in ωB97M-V, 19.8 in PBE0-D3(BJ) and 86.0 in r²SCAN-D4. As free-energy barriers, in ωB97M-V, 8 differences between them of over 0.2 eV (0.68 on average) were 29% off, and 100% had the right sign. So ωB97M-V missed our pass mark (tenfold, with differences under 50% off and 85% right in sign). No transition metal's rate was checked, nor the slowing at low pressure. These rates aren't in the simulation.", "[Cu(Me-amd)]2": {"fastest_at_400_°C": "Cu(Me-amd) → CuH + CH3NC(CH3)NCH2", "doubts": ["These are the rates of the route through single Cu(Me-amd) alone, and neither the vapour's rate nor a ceiling on it: at 300 °C it's mostly oligomers, which may decompose far faster by themselves."], "log10 of the calculated channels' forward rate per second at 200, 300 and 400 °C": {"ωB97M-V": [-14.0, -7.5, -3.3], "PBE0-D3(BJ)": [-16.1, -9.0, -4.3], "r²SCAN-D4": [-18.1, -10.8, -6.0], "ωB97M(2)": [-18.1, -10.6, -5.7], "CCSD(T)": [-17.8, -10.3, -5.5]}, "notes_on_the_results": {"doubts": ["The splitting of Cu2(Me-amd)2 isn't counted as decomposition. In ωB97M-V, under 0.1% of the formula units in 10 Pa are single Cu(Me-amd) at 100 °C, and under 0.1% at 400 °C. The total lacks their reactions with each other, and the oligomers' own channels."]}}, "CH3CH(CH3)OH": {"fastest_at_400_°C": "CH3CH(CH3)OH → CH3CHCH2 + H2O", "log10 of the calculated channels' forward rate per second at 200, 300 and 400 °C": {"ωB97M-V": [-16.1, -10.9, -7.3], "PBE0-D3(BJ)": [-15.7, -10.5, -6.9], "r²SCAN-D4": [-14.0, -9.2, -5.6], "ωB97M(2)": [-16.6, -11.3, -7.6], "CCSD(T)": [-16.9, -11.6, -7.8]}}}}, "simulated_growth": {"about": "Simulated every 25 °C. Growth is the metal's atoms a nm² in the last cycle, and counts from 0.15. It's unlimited, as in chemical vapour deposition, if it's over 30 or if a dose of the precursor by itself still deposits over a quarter as much after 200 to 1,900 s of it, on the shared steps, which lack any traps or routes that this cycle's add. That deposit may then still be changing, by tenfold or more. What one reactant deposits otherwise is named at about that share, and etching is a net loss of the metal. Such rates assume an endless supply of gas. Self-limited growth needn't be saturated, since the cycle may clear the residues that stop a reactant by itself. A window is where growth is self-limited, the metal's share of the deposit is within 9 at.% of the film's, the precursor doesn't go on depositing with its residues, and no foreign solid is named. One is named only if it's favoured at the end of every dose (in unlimited growth, of the precursor's), among the elements and the incomplete set of compounds, nearly all binary, that were calculated. The face also has to hold over one atom a nm² of each of its foreign elements, even if only in whole ligands, so a solid may be favoured within a window too. Of several, the one that gains most for each of its atoms is named, though another may be more stable. All four functionals put every checked deposition from a halide, a carbonyl or RuO4 too far uphill, by about half of its enthalpy's mean size, so a lack of growth, or etching, may be false even where they agree.", "doubt": "As the precursor lands, a ligand already lets go of much of its hold on the metal, so its binding includes that, and its first barriers aren't those of the whole molecule. Whether a search finds such a form is partly chance, and can make similar precursors' binding differ by over 2 eV. The precursor's carbon has no sink in the model's main runs, so any that stays shuts the face, and limits the growth by assumption. A lack of deposition by the precursor alone, or a window's upper end, is therefore no sign that it's stable. In the other limit, if its carbon can also become graphite with no barrier, which may be too easy, the precursor alone first goes on depositing at 125 °C in rev-vdW-DF2. Only bare C atoms and chains become graphite, so any other fragments can jam the face, and delay that by over 100 K.", "rev-vdW-DF2": {"outcomes": {"50 to 100 °C": "no growth of Cu", "125 to 375 °C": "unlimited growth", "400 to 525 °C": "unlimited growth, with solid C favoured", "550 to 650 °C": "unlimited growth"}, "°C": [100, 150, 200, 250, 300, 350, 400], "Cu in a cycle": [0.06, 7.5, 140, 2500, 24000, 120000, 240000], "Cu from the precursor alone, with no sink for its carbon": [0.11, 6.2, 170, 2400, 23000, 120000, 240000], "Cu from the precursor alone, if its residues can form solids, and its carbon graphite, with no barrier": [0.11, 6.2, 170, 2400, 23000, 120000, 240000], "still_changing_in_the_last_cycle": "75, 125 and 175 to 200 °C", "earlier_cycles_that_did_grow_where_the_last_doesn't,_if_ten_or_more": {"100 °C": 35}, "C left in broken ligands by its first dose": [0.28, 2.1, 1.2, 0.32, 0.34, 1.1, 2.0], "at_100_°C_where_the_cycles_give_no_growth": {"left_on_each_nm2": {"CH3NC(CH3)NC*": 2.7, "Me-amd*": 0.073}, "most_limiting_step": "Me-amd* → CH3NC(CH3)NCH2* + H*, in the dose and purge of [Cu(Me-amd)]2. Its barrier on the bare face is 1.21 eV. Made ten times faster both ways, it raises the growth a few cycles later from 0.06 to 0.41, the most of 6 tried that pile up no residue. Over the last 20 of 200 more cycles the mean growth is 1.4 with that haste, and 0.077 without."}}, "r²SCAN+rVV10": {"outcomes": {"50 °C": "no growth of Cu", "75 to 375 °C": "unlimited growth", "400 to 650 °C": "unlimited growth, with solid C favoured"}, "°C": [100, 150, 200, 250, 300, 350, 400], "Cu in a cycle": [1.9, 36, 90, 2400, 35000, 170000, 240000], "Cu from the precursor alone, with no sink for its carbon": [1.7, 37, 81, 1800, 33000, 170000, 240000], "Cu from the precursor alone, if its residues can form solids, and its carbon graphite, with no barrier": [1.7, 37, 81, 1800, 33000, 170000, 240000], "still_changing_in_the_last_cycle": "175 °C", "C left in broken ligands by its first dose": [0.32, 1.7, 4.7, 1.5, 1.5, 2.0, 4.1], "at_50_°C_where_the_cycles_give_no_growth": {"left_on_each_nm2": {"Me-amd*": 3.5, "CH3NC(CH3)NC*": 0.055}, "most_limiting_step": "Me-amd* → CH3NC(CH3)NCH2* + H*, in the dose and purge of [Cu(Me-amd)]2. Its barrier on the bare face is 1.18 eV. Made ten times faster both ways, it raises the growth a few cycles later from 0.046 to 0.086, the most of 6 tried that pile up no residue. Over the last 20 of 200 more cycles the mean growth is 0.088 with that haste, and 0.046 without."}}, "optB88-vdW": {"outcomes": {"50 to 75 °C": "no growth of Cu", "100 to 400 °C": "unlimited growth", "425 to 500 °C": "unlimited growth, with solid C favoured", "525 to 650 °C": "unlimited growth"}, "°C": [100, 150, 200, 250, 300, 350, 400], "Cu in a cycle": [0.34, 2.5, 33, 560, 5800, 36000, 170000], "Cu from the precursor alone, with no sink for its carbon": [0.13, 1.8, 30, 490, 5600, 36000, 160000], "Cu from the precursor alone, if its residues can form solids, and its carbon graphite, with no barrier": [0.13, 1.8, 30, 490, 5600, 36000, 160000], "still_changing_in_the_last_cycle": "175 °C", "C left in broken ligands by its first dose": [0, 0.39, 0.29, 0.1, 0.036, 0.19, 0.43], "at_75_°C_where_the_cycles_give_no_growth": {"left_on_each_nm2": {"Me-amd*": 3.5}, "most_limiting_step": "Me-amd* → CH3NC(CH3)NCH2* + H*, in the dose and purge of CH3CH(CH3)OH. Its barrier on the bare face is 1.29 eV. Made ten times faster both ways, it raises the growth a few cycles later from 0.036 to 0.32, the most of 6 tried that pile up no residue. Over the last 20 of 200 more cycles the mean growth is 0.32 with that haste, and 0.036 without."}}, "RPBE": {"outcomes": {"50 to 400 °C": "no growth of Cu", "425 to 650 °C": "unlimited growth"}, "°C": [100, 150, 200, 250, 300, 350, 400], "Cu in a cycle": [0, 0, 0, 0, 0, 0.012, 0.12], "Cu from the precursor alone, with no sink for its carbon": [0, 0, 0, 0, 0, 0.012, 0.12], "Cu from the precursor alone, if its residues can form solids, and its carbon graphite, with no barrier": [0, 0, 0, 0, 0, 0.012, 0.12], "C left in broken ligands by its first dose": [0, 0, 0, 0, 0, 0, 0], "at_400_°C_where_the_cycles_give_no_growth": {"left_on_each_nm2": {}, "most_limiting_step": "Cu(Me-amd)(g) → Cu(Me-amd)*, in the dose and purge of [Cu(Me-amd)]2. Its barrier on the bare face is 0.00 eV. Made ten times faster both ways, it raises the growth a few cycles later from 0.12 to 0.35, the most of 7 tried that pile up no residue. Over the last 20 of 200 more cycles the mean growth is 0.35 with that haste, and 0.12 without."}}, "rev-vdW-DF2, if every adsorbate crowds every other": {"50 to 100 °C": "no growth of Cu", "125 to 375 °C": "unlimited growth", "400 to 525 °C": "unlimited growth, with solid C favoured", "550 to 650 °C": "unlimited growth"}}, "one_simulated_cycle": {"about": "Cycle 100 of rev-vdW-DF2's simulation at 125 °C, on each nm². Only the largest amounts are given.", "doses": [{"dose": "[Cu(Me-amd)]2", "gases_given_off_less_taken_up": {"[Cu(Me-amd)]2(g)": -0.31, "CH3NC(CH3)NCH2(g)": 0.27, "HMe-amd(g)": 0.25}, "left_after_its_purge": {"CH3NC(CH3)NC*": 2.3, "CN*": 0.4, "Me-amd*": 0.11}}, {"dose": "CH3CH(CH3)OH", "gases_given_off_less_taken_up": {"HMe-amd(g)": 0.054, "CH3NC(CH3)NCH2(g)": 0.033}, "left_after_its_purge": {"CH3NC(CH3)NC*": 2.3, "CN*": 0.4}}]}, "simulated_window_up_to_400_°C": {"rev-vdW-DF2": "none", "r²SCAN+rVV10": "none", "optB88-vdW": "none", "RPBE": "none", "agreement": "No functional has one.", "rev-vdW-DF2, if every adsorbate crowds every other": "none"}}